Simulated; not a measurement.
{"material": "amorphous La₁O₀.₉₁N₀.₃₉ on 4H-SiC", "family": "amorphous insulators on GaN and silicon carbide", "design": {"channel": "4H-SiC", "host": "La", "guest": null, "share": 0.3, "nitrogen": 0.3}, "what": "one periodic stack of partly crystallised La₁O₀.₉₁N₀.₃₉ and 4H-SiC(0001), with two interfaces", "formula": "La38C120H24N18O42Si120", "method": "Quenched from the melt with the learned potential PET-MAD, and partly relaxed in r²SCAN with the channel's inner planes held. The barriers use this stack's line-up, HSE06 edges for the channel, and dielectric-dependent PBE0 edges for the vibrating glass. The channel is two mirrored halves, whose backs are capped with hydrogen and face each other across a gap.", "check_against_measurements": {"summary": "Barriers for holes were compared with 18 photoemission values from three groups, mostly of simple oxides on GaN. A change of insulator within one group's values was 0.63 eV off, against 1.03 eV for predicting no change, but among the metal oxides alone it was hardly better than predicting no change. Barriers for electrons failed the same check (1.6 eV off, no better than no change), and oxynitrides, the interface's own dipole and the other properties are unchecked.", "properties": {"barrier for holes": {"bar": "missed, with an error in a change of 0.63 eV, where 0.5 was allowed and predicting no change gives 1.03", "least_change_taken_as_resolved": "0.65 eV"}}, "failed": {"barrier for electrons": "an error in a change of 1.63 eV, against a bar of 0.50 and 1.60 for predicting no change"}}, "known_limit": "Against 12 measured cases on GaN and SiC, ten of this method's conduction edges were within about 0.8 eV, as often high as low. MgO's was about 3 eV too low, and that of an oxide of Al and Ti 1.5 eV too high. So a change in the barrier for electrons between insulators was no better than predicting none.", "caveats": ["By our own rule, a cell is partly crystallised if its cations' strongest Bragg peak is over half a perfect crystal's. Glassy ones have 0.15 to 0.4 of it, and some lie between.", "The hybrid's gaps of these glasses can miss those of real films by about 2 eV either way. Silica's is 9.9 eV against a measured 8.9 (Afanas'ev and Stesmans, 2000), and MgO's barriers on GaN are 2.3 eV for holes and 0.1 for electrons, against a measured 1.2 and 2.8 (Supardan and colleagues, 2019)."], "quench_ps": 13.8, "partly_crystallised": true, "strongest_bragg_peak_of_the_cations": 0.622, "barriers_ev": {"electrons": -1.137, "holes": 0.801}, "r2scan_gap_at_one_k_point_ev": 0.001, "largest_force_left_ev_angstrom": 0.044, "structure_from_learned_potential": {"lattice_angstrom": [[9.228, 5.328, 0.0], [-9.228, 5.328, 0.0], [0.0, 0.0, 48.869]], "sites_fractional": [["Si", 0.0038, 0.4995, 0.5592], ["Si", 0.1908, 0.8269, 0.5603], ["Si", 0.0002, 0.9979, 0.5627], ["Si", 0.1708, 0.3343, 0.5642], ["Si", 0.3277, 0.6887, 0.5593], ["Si", 0.3309, 0.1564, 0.5625], ["Si", 0.5001, 0.5099, 0.5644], ["Si", 0.665, 0.842, 0.5607], ["Si", 0.4987, 0.0007, 0.5494], ["Si", 0.6589, 0.3333, 0.5621], ["Si", 0.8402, 0.6647, 0.5614], ["Si", 0.8357, 0.1717, 0.5638], ["C", 0.16, 0.6608, 0.5437], ["C", 0.333, 1.0, 0.5449], ["C", 0.1673, 0.1653, 0.5498], ["C", 0.3334, 0.511, 0.5508], ["C", 0.5015, 0.8348, 0.5451], ["C", 0.4947, 0.3354, 0.5497], ["C", 0.6719, 0.6732, 0.55], ["C", 0.8356, 0.0038, 0.5492], ["C", 0.6671, 0.1695, 0.5486], ["C", 0.8307, 0.4947, 0.5485], ["C", 0.0108, 0.8337, 0.5506], ["C", 0.002, 0.3312, 0.5488], ["Si", 0.1651, 0.6652, 0.5071], ["Si", 0.3316, 0.0001, 0.5072], ["Si", 0.1666, 0.1669, 0.5104], ["Si", 0.3327, 0.5018, 0.5106], ["Si", 0.5001, 0.8318, 0.5072], ["Si", 0.4987, 0.3345, 0.5103], ["Si", 0.6676, 0.6676, 0.5103], ["Si", 0.8349, 0.0012, 0.51], ["Si", 0.6682, 0.1686, 0.5086], ["Si", 0.8323, 0.4991, 0.5095], ["Si", 0.0026, 0.8336, 0.5102], ["Si", 0.001, 0.3323, 0.51], ["C", 0.1667, 0.5, 0.4965], ["C", 0.3333, 0.8333, 0.4965], ["C", 0.1667, 1.0, 0.4965], ["C", 0.3333, 0.3333, 0.4965], ["C", 0.5, 0.6667, 0.4965], ["C", 0.5, 0.1667, 0.4965], ["C", 0.6667, 0.5, 0.4965], ["C", 0.8333, 0.8333, 0.4965], ["C", 0.6667, 1.0, 0.4965], ["C", 0.8333, 0.3333, 0.4965], ["C", 0.0, 0.6667, 0.4965], ["C", 0.0, 0.1667, 0.4965], ["Si", 0.1667, 0.5, 0.4577], ["Si", 0.3333, 0.8333, 0.4577], ["Si", 0.1667, 1.0, 0.4577], ["Si", 0.3333, 0.3333, 0.4577], ["Si", 0.5, 0.6667, 0.4577], ["Si", 0.5, 0.1667, 0.4577], ["Si", 0.6667, 0.5, 0.4577], ["Si", 0.8333, 0.8333, 0.4577], ["Si", 0.6667, 1.0, 0.4577], ["Si", 0.8333, 0.3333, 0.4577], ["Si", 0.0, 0.6667, 0.4577], ["Si", 0.0, 0.1667, 0.4577], ["C", 0.1667, 0.6667, 0.4448], ["C", 0.3333, 0.0, 0.4448], ["C", 0.1667, 0.1667, 0.4448], ["C", 0.3333, 0.5, 0.4448], ["C", 0.5, 0.8333, 0.4448], ["C", 0.5, 0.3333, 0.4448], ["C", 0.6667, 0.6667, 0.4448], ["C", 0.8333, 0.0, 0.4448], ["C", 0.6667, 0.1667, 0.4448], ["C", 0.8333, 0.5, 0.4448], ["C", 0.0, 0.8333, 0.4448], ["C", 0.0, 0.3333, 0.4448], ["Si", 0.1667, 0.6667, 0.4062], ["Si", 0.3333, 0.0, 0.4062], ["Si", 0.1667, 0.1667, 0.4062], ["Si", 0.3333, 0.5, 0.4062], ["Si", 0.5, 0.8333, 0.4062], ["Si", 0.5, 0.3333, 0.4062], ["Si", 0.6667, 0.6667, 0.4062], ["Si", 0.8333, 0.0, 0.4062], ["Si", 0.6667, 0.1667, 0.4062], ["Si", 0.8333, 0.5, 0.4062], ["Si", 0.0, 0.8333, 0.4062], ["Si", 0.0, 0.3333, 0.4062], ["C", 1.0, 0.5, 0.3934], ["C", 0.1667, 0.8333, 0.3934], ["C", 0.0, 0.0, 0.3934], ["C", 0.1667, 0.3333, 0.3934], ["C", 0.3333, 0.6667, 0.3934], ["C", 0.3333, 0.1667, 0.3934], ["C", 0.5, 0.5, 0.3934], ["C", 0.6667, 0.8333, 0.3934], ["C", 0.5, 1.0, 0.3934], ["C", 0.6667, 0.3333, 0.3934], ["C", 0.8333, 0.6667, 0.3934], ["C", 0.8333, 0.1667, 0.3934], ["Si", 1.0, 0.5, 0.3547], ["Si", 0.1667, 0.8333, 0.3547], ["Si", 0.0, 0.0, 0.3547], ["Si", 0.1667, 0.3333, 0.3547], ["Si", 0.3333, 0.6667, 0.3547], ["Si", 0.3333, 0.1667, 0.3547], ["Si", 0.5, 0.5, 0.3547], ["Si", 0.6667, 0.8333, 0.3547], ["Si", 0.5, 1.0, 0.3547], ["Si", 0.6667, 0.3333, 0.3547], ["Si", 0.8333, 0.6667, 0.3547], ["Si", 0.8333, 0.1667, 0.3547], ["C", 0.1667, 0.6667, 0.3418], ["C", 0.3333, 0.0, 0.3418], ["C", 0.1667, 0.1667, 0.3418], ["C", 0.3333, 0.5, 0.3418], ["C", 0.5, 0.8333, 0.3418], ["C", 0.5, 0.3333, 0.3418], ["C", 0.6667, 0.6667, 0.3418], ["C", 0.8333, 0.0, 0.3418], ["C", 0.6667, 0.1667, 0.3418], ["C", 0.8333, 0.5, 0.3418], ["C", 0.0, 0.8333, 0.3418], ["C", 0.0, 0.3333, 0.3418], ["H", 0.1667, 0.6667, 0.3199], ["H", 0.3333, 0.0, 0.3199], ["H", 0.1667, 0.1667, 0.3199], ["H", 0.3333, 0.5, 0.3199], ["H", 0.5, 0.8333, 0.3199], ["H", 0.5, 0.3333, 0.3199], ["H", 0.6667, 0.6667, 0.3199], ["H", 0.8333, 0.0, 0.3199], ["H", 0.6667, 0.1667, 0.3199], ["H", 0.8333, 0.5, 0.3199], ["H", 0.0, 0.8333, 0.3199], ["H", 0.0, 0.3333, 0.3199], ["Si", 0.9989, 0.5006, 0.0047], ["Si", 0.1609, 0.8298, 0.9991], ["Si", 0.0012, 0.0043, 0.9998], ["Si", 0.168, 0.3415, 0.0004], ["Si", 0.3321, 0.6678, 0.0001], ["Si", 0.3349, 0.1694, 0.9972], ["Si", 0.5011, 0.5031, 0.9994], ["Si", 0.6692, 0.8359, 0.9976], ["Si", 0.5001, 0.9994, 0.9996], ["Si", 0.6701, 0.3302, 0.9988], ["Si", 0.8305, 0.6618, 0.9994], ["Si", 0.8396, 0.1711, 0.0012], ["C", 0.1679, 0.6697, 0.0138], ["C", 0.3312, 0.0001, 0.0112], ["C", 0.1696, 0.1716, 0.0117], ["C", 0.3354, 0.5033, 0.0131], ["C", 0.5014, 0.8335, 0.012], ["C", 0.5021, 0.3339, 0.0112], ["C", 0.6676, 0.6691, 0.0121], ["C", 0.8336, 0.0005, 0.0126], ["C", 0.6676, 0.1652, 0.0128], ["C", 0.8299, 0.4982, 0.0137], ["C", 0.9971, 0.833, 0.0121], ["C", 0.0024, 0.3353, 0.0149], ["Si", 0.1669, 0.6673, 0.0521], ["Si", 0.3328, 0.0003, 0.0507], ["Si", 0.1677, 0.1677, 0.051], ["Si", 0.3339, 0.5006, 0.0516], ["Si", 0.5007, 0.8334, 0.051], ["Si", 0.5002, 0.3331, 0.0507], ["Si", 0.6669, 0.6675, 0.051], ["Si", 0.8328, 0.9993, 0.0513], ["Si", 0.6665, 0.1663, 0.0514], ["Si", 0.8324, 0.4995, 0.052], ["Si", 0.9993, 0.8333, 0.0511], ["Si", 0.0005, 0.3336, 0.0527], ["C", 0.1667, 0.5, 0.0643], ["C", 0.3333, 0.8333, 0.0643], ["C", 0.1667, 1.0, 0.0643], ["C", 0.3333, 0.3333, 0.0643], ["C", 0.5, 0.6667, 0.0643], ["C", 0.5, 0.1667, 0.0643], ["C", 0.6667, 0.5, 0.0643], ["C", 0.8333, 0.8333, 0.0643], ["C", 0.6667, 1.0, 0.0643], ["C", 0.8333, 0.3333, 0.0643], ["C", 0.0, 0.6667, 0.0643], ["C", 0.0, 0.1667, 0.0643], ["Si", 0.1667, 0.5, 0.103], ["Si", 0.3333, 0.8333, 0.103], ["Si", 0.1667, 1.0, 0.103], ["Si", 0.3333, 0.3333, 0.103], ["Si", 0.5, 0.6667, 0.103], ["Si", 0.5, 0.1667, 0.103], ["Si", 0.6667, 0.5, 0.103], ["Si", 0.8333, 0.8333, 0.103], ["Si", 0.6667, 1.0, 0.103], ["Si", 0.8333, 0.3333, 0.103], ["Si", 0.0, 0.6667, 0.103], ["Si", 0.0, 0.1667, 0.103], ["C", 0.1667, 0.6667, 0.1159], ["C", 0.3333, 0.0, 0.1159], ["C", 0.1667, 0.1667, 0.1159], ["C", 0.3333, 0.5, 0.1159], ["C", 0.5, 0.8333, 0.1159], ["C", 0.5, 0.3333, 0.1159], ["C", 0.6667, 0.6667, 0.1159], ["C", 0.8333, 0.0, 0.1159], ["C", 0.6667, 0.1667, 0.1159], ["C", 0.8333, 0.5, 0.1159], ["C", 0.0, 0.8333, 0.1159], ["C", 0.0, 0.3333, 0.1159], ["Si", 0.1667, 0.6667, 0.1546], ["Si", 0.3333, 0.0, 0.1546], ["Si", 0.1667, 0.1667, 0.1546], ["Si", 0.3333, 0.5, 0.1546], ["Si", 0.5, 0.8333, 0.1546], ["Si", 0.5, 0.3333, 0.1546], ["Si", 0.6667, 0.6667, 0.1546], ["Si", 0.8333, 0.0, 0.1546], ["Si", 0.6667, 0.1667, 0.1546], ["Si", 0.8333, 0.5, 0.1546], ["Si", 0.0, 0.8333, 0.1546], ["Si", 0.0, 0.3333, 0.1546], ["C", 1.0, 0.5, 0.1673], ["C", 0.1667, 0.8333, 0.1673], ["C", 0.0, 0.0, 0.1673], ["C", 0.1667, 0.3333, 0.1673], ["C", 0.3333, 0.6667, 0.1673], ["C", 0.3333, 0.1667, 0.1673], ["C", 0.5, 0.5, 0.1673], ["C", 0.6667, 0.8333, 0.1673], ["C", 0.5, 1.0, 0.1673], ["C", 0.6667, 0.3333, 0.1673], ["C", 0.8333, 0.6667, 0.1673], ["C", 0.8333, 0.1667, 0.1673], ["Si", 1.0, 0.5, 0.2061], ["Si", 0.1667, 0.8333, 0.2061], ["Si", 0.0, 0.0, 0.2061], ["Si", 0.1667, 0.3333, 0.2061], ["Si", 0.3333, 0.6667, 0.2061], ["Si", 0.3333, 0.1667, 0.2061], ["Si", 0.5, 0.5, 0.2061], ["Si", 0.6667, 0.8333, 0.2061], ["Si", 0.5, 1.0, 0.2061], ["Si", 0.6667, 0.3333, 0.2061], ["Si", 0.8333, 0.6667, 0.2061], ["Si", 0.8333, 0.1667, 0.2061], ["C", 0.1667, 0.6667, 0.219], ["C", 0.3333, 0.0, 0.219], ["C", 0.1667, 0.1667, 0.219], ["C", 0.3333, 0.5, 0.219], ["C", 0.5, 0.8333, 0.219], ["C", 0.5, 0.3333, 0.219], ["C", 0.6667, 0.6667, 0.219], ["C", 0.8333, 0.0, 0.219], ["C", 0.6667, 0.1667, 0.219], ["C", 0.8333, 0.5, 0.219], ["C", 0.0, 0.8333, 0.219], ["C", 0.0, 0.3333, 0.219], ["H", 0.1667, 0.6667, 0.2409], ["H", 0.3333, 0.0, 0.2409], ["H", 0.1667, 0.1667, 0.2409], ["H", 0.3333, 0.5, 0.2409], ["H", 0.5, 0.8333, 0.2409], ["H", 0.5, 0.3333, 0.2409], ["H", 0.6667, 0.6667, 0.2409], ["H", 0.8333, 0.0, 0.2409], ["H", 0.6667, 0.1667, 0.2409], ["H", 0.8333, 0.5, 0.2409], ["H", 0.0, 0.8333, 0.2409], ["H", 0.0, 0.3333, 0.2409], ["La", 0.344, 0.2361, 0.7591], ["O", 0.1438, 0.8076, 0.9659], ["La", 0.3132, 0.9359, 0.9332], ["N", 0.9131, 0.3509, 0.7706], ["O", 0.0333, 0.5221, 0.5922], ["O", 0.3652, 0.3973, 0.9154], ["La", 0.1639, 0.2095, 0.9347], ["O", 0.9203, 0.717, 0.6468], ["O", 0.3264, 0.0689, 0.7197], ["N", 0.5338, 0.7801, 0.7209], ["O", 0.6522, 0.6557, 0.8291], ["O", 0.1346, 0.9782, 0.9163], ["N", 0.6867, 0.9981, 0.8398], ["O", 0.8658, 0.1931, 0.9686], ["O", 0.7438, 0.2982, 0.8461], ["La", 0.4172, 0.5464, 0.7023], ["La", 0.7215, 0.1894, 0.8046], ["N", 0.1707, 0.3297, 0.7126], ["O", 0.5403, 0.1722, 0.9133], ["O", 0.6364, 0.8619, 0.5934], ["La", 0.3688, 0.4191, 0.8365], ["O", 0.5002, 0.5107, 0.966], ["N", 0.8141, 0.1766, 0.5985], ["N", 0.3421, 0.819, 0.7825], ["O", 0.5847, 0.4979, 0.7258], ["La", 0.6998, 0.7562, 0.7501], ["O", 0.7177, 0.1962, 0.7131], ["La", 0.2281, 0.6907, 0.8676], ["O", 0.9583, 0.3218, 0.9129], ["N", 0.595, 0.6819, 0.6657], ["La", 0.7617, 0.4178, 0.747], ["N", 0.3269, 0.1058, 0.5961], ["La", 0.9145, 0.1518, 0.7456], ["O", 0.5615, 0.9016, 0.9025], ["O", 0.8236, 0.641, 0.9661], ["N", 0.0452, 0.4296, 0.6469], ["La", 0.6714, 0.9177, 0.6828], ["La", 0.0619, 0.8395, 0.7428], ["La", 0.4164, 0.3108, 0.6229], ["O", 0.8812, 0.8441, 0.7142], ["N", 0.0859, 0.0525, 0.7578], ["La", 0.6831, 0.8168, 0.8719], ["O", 0.9862, 0.9827, 0.597], ["O", 0.9214, 0.5484, 0.7112], ["N", 0.5036, 0.526, 0.5993], ["O", 0.9185, 0.1166, 0.6773], ["O", 0.1624, 0.3636, 0.9671], ["O", 0.2223, 0.6814, 0.9146], ["La", 0.8864, 0.8241, 0.9363], ["O", 0.6366, 0.3752, 0.6579], ["N", 0.1809, 0.3356, 0.5994], ["La", 0.5521, 0.0832, 0.8702], ["O", 0.6748, 0.6671, 0.9107], ["La", 0.5293, 0.1776, 0.6865], ["La", 0.5668, 0.0472, 0.6095], ["N", 0.012, 0.8896, 0.829], ["La", 0.1591, 0.5531, 0.7878], ["La", 0.703, 0.7212, 0.6196], ["O", 0.9036, 0.0077, 0.8905], ["La", 0.0657, 0.5066, 0.9451], ["La", 0.1206, 0.0243, 0.8704], ["La", 0.7801, 0.6212, 0.6845], ["La", 0.4651, 0.6594, 0.9323], ["La", 0.0261, 0.0973, 0.8064], ["N", 0.3068, 0.9386, 0.859], ["La", 0.8616, 0.6492, 0.8199], ["O", 0.5454, 0.0188, 0.6564], ["N", 0.129, 0.2439, 0.8501], ["La", 0.2509, 0.9347, 0.8129], ["O", 0.5015, 0.9973, 0.966], ["O", 0.6743, 0.8401, 0.9635], ["O", 0.5552, 0.2086, 0.7691], ["O", 0.6837, 0.3241, 0.9655], ["O", 0.6423, 0.3153, 0.5959], ["N", 0.2973, 0.7948, 0.5878], ["La", 0.8548, 0.4626, 0.6241], ["O", 0.3353, 0.1734, 0.9631], ["La", 0.9229, 0.2258, 0.8693], ["La", 0.536, 0.7897, 0.8103], ["La", 0.9874, 0.1788, 0.6273], ["La", 0.7016, 0.1047, 0.9365], ["La", 0.2428, 0.5575, 0.6177], ["La", 0.497, 0.9617, 0.7476], ["O", 0.8513, 0.6541, 0.5946], ["O", 0.0937, 0.6478, 0.8244], ["O", 0.8681, 0.6657, 0.77], ["La", 0.5712, 0.3962, 0.933], ["O", 0.3162, 0.663, 0.9668], ["O", 0.0039, 0.014, 0.9664], ["La", 0.9849, 0.3698, 0.692], ["O", 0.2085, 0.1067, 0.6518], ["N", 0.7029, 0.9629, 0.7713], ["La", 0.1162, 0.1022, 0.6957], ["O", 0.4069, 0.6533, 0.8537], ["La", 0.1293, 0.9107, 0.6212], ["N", 0.9745, 0.2822, 0.788], ["O", 0.3525, 0.5238, 0.7979], ["O", 0.294, 0.1935, 0.8052]]}, "structure_after_r2scan": {"lattice_angstrom": [[9.228, 5.328, 0.0], [-9.228, 5.328, 0.0], [0.0, 0.0, 48.869]], "sites_fractional": [["Si", 0.0045, 0.4988, 0.559], ["Si", 0.1887, 0.8264, 0.5595], ["Si", 0.998, 0.9951, 0.5626], ["Si", 0.1694, 0.331, 0.5639], ["Si", 0.3274, 0.6871, 0.5592], ["Si", 0.3275, 0.1517, 0.5622], ["Si", 0.4992, 0.5065, 0.5642], ["Si", 0.6626, 0.8402, 0.561], ["Si", 0.4977, 0.9998, 0.5539], ["Si", 0.6581, 0.3295, 0.5615], ["Si", 0.84, 0.6633, 0.5615], ["Si", 0.8329, 0.1715, 0.5632], ["C", 0.1598, 0.6595, 0.5437], ["C", 0.3325, 0.9983, 0.5448], ["C", 0.1651, 0.1626, 0.5496], ["C", 0.3325, 0.508, 0.5508], ["C", 0.5005, 0.8337, 0.5455], ["C", 0.4932, 0.3326, 0.5497], ["C", 0.6711, 0.6713, 0.5503], ["C", 0.8339, 0.0021, 0.5494], ["C", 0.6686, 0.1707, 0.5474], ["C", 0.8311, 0.4942, 0.5486], ["C", 0.0086, 0.8321, 0.5502], ["C", 0.0022, 0.3306, 0.5487], ["Si", 0.1652, 0.6651, 0.5071], ["Si", 0.3327, 0.0, 0.5076], ["Si", 0.1662, 0.1661, 0.5103], ["Si", 0.3326, 0.5019, 0.5105], ["Si", 0.5001, 0.8327, 0.5078], ["Si", 0.4982, 0.3333, 0.5103], ["Si", 0.6675, 0.6675, 0.5103], ["Si", 0.8341, 0.001, 0.5101], ["Si", 0.6673, 0.1676, 0.5089], ["Si", 0.8323, 0.4984, 0.5096], ["Si", 0.0028, 0.8334, 0.5101], ["Si", 0.0005, 0.332, 0.5099], ["C", 0.1667, 0.5, 0.4965], ["C", 0.3333, 0.8333, 0.4965], ["C", 0.1667, 1.0, 0.4965], ["C", 0.3333, 0.3333, 0.4965], ["C", 0.5, 0.6667, 0.4965], ["C", 0.5, 0.1667, 0.4965], ["C", 0.6667, 0.5, 0.4965], ["C", 0.8333, 0.8333, 0.4965], ["C", 0.6667, 1.0, 0.4965], ["C", 0.8333, 0.3333, 0.4965], ["C", 0.0, 0.6667, 0.4965], ["C", 0.0, 0.1667, 0.4965], ["Si", 0.1667, 0.5, 0.4577], ["Si", 0.3333, 0.8333, 0.4577], ["Si", 0.1667, 1.0, 0.4577], ["Si", 0.3333, 0.3333, 0.4577], ["Si", 0.5, 0.6667, 0.4577], ["Si", 0.5, 0.1667, 0.4577], ["Si", 0.6667, 0.5, 0.4577], ["Si", 0.8333, 0.8333, 0.4577], ["Si", 0.6667, 1.0, 0.4577], ["Si", 0.8333, 0.3333, 0.4577], ["Si", 0.0, 0.6667, 0.4577], ["Si", 0.0, 0.1667, 0.4577], ["C", 0.1667, 0.6667, 0.4448], ["C", 0.3333, 0.0, 0.4448], ["C", 0.1667, 0.1667, 0.4448], ["C", 0.3333, 0.5, 0.4448], ["C", 0.5, 0.8333, 0.4448], ["C", 0.5, 0.3333, 0.4448], ["C", 0.6667, 0.6667, 0.4448], ["C", 0.8333, 0.0, 0.4448], ["C", 0.6667, 0.1667, 0.4448], ["C", 0.8333, 0.5, 0.4448], ["C", 0.0, 0.8333, 0.4448], ["C", 0.0, 0.3333, 0.4448], ["Si", 0.1667, 0.6667, 0.4062], ["Si", 0.3333, 0.0, 0.4062], ["Si", 0.1667, 0.1667, 0.4062], ["Si", 0.3333, 0.5, 0.4062], ["Si", 0.5, 0.8333, 0.4062], ["Si", 0.5, 0.3333, 0.4062], ["Si", 0.6667, 0.6667, 0.4062], ["Si", 0.8333, 0.0, 0.4062], ["Si", 0.6667, 0.1667, 0.4062], ["Si", 0.8333, 0.5, 0.4062], ["Si", 0.0, 0.8333, 0.4062], ["Si", 0.0, 0.3333, 0.4062], ["C", 1.0, 0.5, 0.3934], ["C", 0.1667, 0.8333, 0.3934], ["C", 0.0, 0.0, 0.3934], ["C", 0.1667, 0.3333, 0.3934], ["C", 0.3333, 0.6667, 0.3934], ["C", 0.3333, 0.1667, 0.3934], ["C", 0.5, 0.5, 0.3934], ["C", 0.6667, 0.8333, 0.3934], ["C", 0.5, 1.0, 0.3934], ["C", 0.6667, 0.3333, 0.3934], ["C", 0.8333, 0.6667, 0.3934], ["C", 0.8333, 0.1667, 0.3934], ["Si", 1.0, 0.5, 0.3547], ["Si", 0.1667, 0.8333, 0.3547], ["Si", 0.0, 0.0, 0.3547], ["Si", 0.1667, 0.3333, 0.3547], ["Si", 0.3333, 0.6667, 0.3547], ["Si", 0.3333, 0.1667, 0.3547], ["Si", 0.5, 0.5, 0.3547], ["Si", 0.6667, 0.8333, 0.3547], ["Si", 0.5, 1.0, 0.3547], ["Si", 0.6667, 0.3333, 0.3547], ["Si", 0.8333, 0.6667, 0.3547], ["Si", 0.8333, 0.1667, 0.3547], ["C", 0.1667, 0.6667, 0.3418], ["C", 0.3333, 0.0, 0.3418], ["C", 0.1667, 0.1667, 0.3418], ["C", 0.3333, 0.5, 0.3418], ["C", 0.5, 0.8333, 0.3418], ["C", 0.5, 0.3333, 0.3418], ["C", 0.6667, 0.6667, 0.3418], ["C", 0.8333, 0.0, 0.3418], ["C", 0.6667, 0.1667, 0.3418], ["C", 0.8333, 0.5, 0.3418], ["C", 0.0, 0.8333, 0.3418], ["C", 0.0, 0.3333, 0.3418], ["H", 0.1667, 0.6667, 0.3199], ["H", 0.3333, 0.0, 0.3199], ["H", 0.1667, 0.1667, 0.3199], ["H", 0.3333, 0.5, 0.3199], ["H", 0.5, 0.8333, 0.3199], ["H", 0.5, 0.3333, 0.3199], ["H", 0.6667, 0.6667, 0.3199], ["H", 0.8333, 0.0, 0.3199], ["H", 0.6667, 0.1667, 0.3199], ["H", 0.8333, 0.5, 0.3199], ["H", 0.0, 0.8333, 0.3199], ["H", 0.0, 0.3333, 0.3199], ["Si", 0.9996, 0.5012, 0.0054], ["Si", 0.1603, 0.8304, 0.0001], ["Si", 0.9984, 0.0012, 0.9999], ["Si", 0.168, 0.3388, 0.0001], ["Si", 0.3311, 0.668, 0.9996], ["Si", 0.3344, 0.1679, 0.9976], ["Si", 0.5012, 0.5007, 0.9996], ["Si", 0.6671, 0.8336, 0.998], ["Si", 0.4989, 0.9984, 0.9999], ["Si", 0.6709, 0.3313, 0.9994], ["Si", 0.8315, 0.6615, 0.0001], ["Si", 0.837, 0.1702, 0.0012], ["C", 0.1684, 0.67, 0.014], ["C", 0.3312, 0.9998, 0.0116], ["C", 0.1681, 0.1692, 0.0115], ["C", 0.3348, 0.5024, 0.0126], ["C", 0.5003, 0.8325, 0.0121], ["C", 0.5017, 0.3327, 0.0116], ["C", 0.6671, 0.6677, 0.0121], ["C", 0.832, 0.9998, 0.0125], ["C", 0.6664, 0.1648, 0.0129], ["C", 0.8303, 0.4979, 0.0142], ["C", 0.9966, 0.8329, 0.0128], ["C", 0.0023, 0.3336, 0.0145], ["Si", 0.1672, 0.6673, 0.0522], ["Si", 0.3328, 0.0003, 0.0508], ["Si", 0.1674, 0.1673, 0.0508], ["Si", 0.3338, 0.5005, 0.0512], ["Si", 0.5004, 0.8328, 0.051], ["Si", 0.5002, 0.3327, 0.0507], ["Si", 0.6668, 0.6674, 0.051], ["Si", 0.8323, 0.9992, 0.0512], ["Si", 0.6661, 0.166, 0.0514], ["Si", 0.8325, 0.4995, 0.0523], ["Si", 0.9991, 0.8334, 0.0513], ["Si", 0.0006, 0.3334, 0.0525], ["C", 0.1667, 0.5, 0.0643], ["C", 0.3333, 0.8333, 0.0643], ["C", 0.1667, 1.0, 0.0643], ["C", 0.3333, 0.3333, 0.0643], ["C", 0.5, 0.6667, 0.0643], ["C", 0.5, 0.1667, 0.0643], ["C", 0.6667, 0.5, 0.0643], ["C", 0.8333, 0.8333, 0.0643], ["C", 0.6667, 1.0, 0.0643], ["C", 0.8333, 0.3333, 0.0643], ["C", 0.0, 0.6667, 0.0643], ["C", 0.0, 0.1667, 0.0643], ["Si", 0.1667, 0.5, 0.103], ["Si", 0.3333, 0.8333, 0.103], ["Si", 0.1667, 1.0, 0.103], ["Si", 0.3333, 0.3333, 0.103], ["Si", 0.5, 0.6667, 0.103], ["Si", 0.5, 0.1667, 0.103], ["Si", 0.6667, 0.5, 0.103], ["Si", 0.8333, 0.8333, 0.103], ["Si", 0.6667, 1.0, 0.103], ["Si", 0.8333, 0.3333, 0.103], ["Si", 0.0, 0.6667, 0.103], ["Si", 0.0, 0.1667, 0.103], ["C", 0.1667, 0.6667, 0.1159], ["C", 0.3333, 0.0, 0.1159], ["C", 0.1667, 0.1667, 0.1159], ["C", 0.3333, 0.5, 0.1159], ["C", 0.5, 0.8333, 0.1159], ["C", 0.5, 0.3333, 0.1159], ["C", 0.6667, 0.6667, 0.1159], ["C", 0.8333, 0.0, 0.1159], ["C", 0.6667, 0.1667, 0.1159], ["C", 0.8333, 0.5, 0.1159], ["C", 0.0, 0.8333, 0.1159], ["C", 0.0, 0.3333, 0.1159], ["Si", 0.1667, 0.6667, 0.1546], ["Si", 0.3333, 0.0, 0.1546], ["Si", 0.1667, 0.1667, 0.1546], ["Si", 0.3333, 0.5, 0.1546], ["Si", 0.5, 0.8333, 0.1546], ["Si", 0.5, 0.3333, 0.1546], ["Si", 0.6667, 0.6667, 0.1546], ["Si", 0.8333, 0.0, 0.1546], ["Si", 0.6667, 0.1667, 0.1546], ["Si", 0.8333, 0.5, 0.1546], ["Si", 0.0, 0.8333, 0.1546], ["Si", 0.0, 0.3333, 0.1546], ["C", 1.0, 0.5, 0.1673], ["C", 0.1667, 0.8333, 0.1673], ["C", 0.0, 0.0, 0.1673], ["C", 0.1667, 0.3333, 0.1673], ["C", 0.3333, 0.6667, 0.1673], ["C", 0.3333, 0.1667, 0.1673], ["C", 0.5, 0.5, 0.1673], ["C", 0.6667, 0.8333, 0.1673], ["C", 0.5, 1.0, 0.1673], ["C", 0.6667, 0.3333, 0.1673], ["C", 0.8333, 0.6667, 0.1673], ["C", 0.8333, 0.1667, 0.1673], ["Si", 1.0, 0.5, 0.2061], ["Si", 0.1667, 0.8333, 0.2061], ["Si", 0.0, 0.0, 0.2061], ["Si", 0.1667, 0.3333, 0.2061], ["Si", 0.3333, 0.6667, 0.2061], ["Si", 0.3333, 0.1667, 0.2061], ["Si", 0.5, 0.5, 0.2061], ["Si", 0.6667, 0.8333, 0.2061], ["Si", 0.5, 1.0, 0.2061], ["Si", 0.6667, 0.3333, 0.2061], ["Si", 0.8333, 0.6667, 0.2061], ["Si", 0.8333, 0.1667, 0.2061], ["C", 0.1667, 0.6667, 0.219], ["C", 0.3333, 0.0, 0.219], ["C", 0.1667, 0.1667, 0.219], ["C", 0.3333, 0.5, 0.219], ["C", 0.5, 0.8333, 0.219], ["C", 0.5, 0.3333, 0.219], ["C", 0.6667, 0.6667, 0.219], ["C", 0.8333, 0.0, 0.219], ["C", 0.6667, 0.1667, 0.219], ["C", 0.8333, 0.5, 0.219], ["C", 0.0, 0.8333, 0.219], ["C", 0.0, 0.3333, 0.219], ["H", 0.1667, 0.6667, 0.2409], ["H", 0.3333, 0.0, 0.2409], ["H", 0.1667, 0.1667, 0.2409], ["H", 0.3333, 0.5, 0.2409], ["H", 0.5, 0.8333, 0.2409], ["H", 0.5, 0.3333, 0.2409], ["H", 0.6667, 0.6667, 0.2409], ["H", 0.8333, 0.0, 0.2409], ["H", 0.6667, 0.1667, 0.2409], ["H", 0.8333, 0.5, 0.2409], ["H", 0.0, 0.8333, 0.2409], ["H", 0.0, 0.3333, 0.2409], ["La", 0.3225, 0.1951, 0.7587], ["O", 0.1407, 0.8105, 0.9671], ["La", 0.3, 0.8943, 0.934], ["N", 0.8893, 0.3057, 0.7706], ["O", 0.0343, 0.5186, 0.5922], ["O", 0.3542, 0.3745, 0.9153], ["La", 0.1527, 0.1884, 0.9346], ["O", 0.9152, 0.7077, 0.6483], ["O", 0.2998, 0.0255, 0.7215], ["N", 0.4992, 0.7318, 0.72], ["O", 0.6245, 0.5991, 0.8297], ["O", 0.1287, 0.9551, 0.916], ["N", 0.6595, 0.9473, 0.8397], ["O", 0.8578, 0.1937, 0.9683], ["O", 0.7275, 0.2503, 0.846], ["La", 0.394, 0.5037, 0.6996], ["La", 0.6983, 0.1431, 0.8048], ["N", 0.1469, 0.2859, 0.7112], ["O", 0.5382, 0.138, 0.9133], ["O", 0.636, 0.858, 0.5941], ["La", 0.3545, 0.38, 0.8353], ["O", 0.5012, 0.5014, 0.9662], ["N", 0.8137, 0.1781, 0.5982], ["N", 0.322, 0.7779, 0.7823], ["O", 0.5521, 0.4507, 0.7255], ["La", 0.659, 0.7006, 0.7499], ["O", 0.6866, 0.1552, 0.713], ["La", 0.2049, 0.648, 0.8671], ["O", 0.9471, 0.2723, 0.9137], ["N", 0.5825, 0.6502, 0.6654], ["La", 0.7385, 0.3692, 0.7459], ["N", 0.3179, 0.1002, 0.5962], ["La", 0.8921, 0.1023, 0.7454], ["O", 0.5357, 0.8547, 0.9029], ["O", 0.8295, 0.6409, 0.9671], ["N", 0.0403, 0.4128, 0.6477], ["La", 0.6505, 0.8806, 0.6833], ["La", 0.0315, 0.7996, 0.742], ["La", 0.4204, 0.3049, 0.6224], ["O", 0.8457, 0.8064, 0.7158], ["N", 0.0616, 0.0114, 0.7585], ["La", 0.662, 0.7668, 0.8718], ["O", 0.9851, 0.9762, 0.5969], ["O", 0.9028, 0.516, 0.7118], ["N", 0.5033, 0.5205, 0.5993], ["O", 0.9009, 0.0802, 0.6745], ["O", 0.1617, 0.3567, 0.9664], ["O", 0.178, 0.6394, 0.9137], ["La", 0.876, 0.808, 0.9365], ["O", 0.629, 0.3445, 0.6578], ["N", 0.1801, 0.3306, 0.5993], ["La", 0.534, 0.0375, 0.8709], ["O", 0.6643, 0.6367, 0.9113], ["La", 0.4947, 0.1367, 0.6849], ["La", 0.5635, 0.0383, 0.6107], ["N", 0.9835, 0.8439, 0.8292], ["La", 0.1402, 0.5112, 0.7867], ["La", 0.7004, 0.7131, 0.6192], ["O", 0.8809, 0.9633, 0.8906], ["La", 0.0284, 0.4595, 0.9454], ["La", 0.1042, 0.985, 0.8705], ["La", 0.7647, 0.5867, 0.6833], ["La", 0.4455, 0.6228, 0.9332], ["La", 0.0084, 0.0603, 0.8068], ["N", 0.2898, 0.8972, 0.8575], ["La", 0.839, 0.6059, 0.8186], ["O", 0.5239, 0.9798, 0.6578], ["N", 0.1113, 0.2021, 0.8511], ["La", 0.2254, 0.89, 0.8124], ["O", 0.4984, 0.9943, 0.9663], ["O", 0.6703, 0.8368, 0.9636], ["O", 0.5319, 0.1682, 0.7693], ["O", 0.69, 0.3313, 0.9661], ["O", 0.6393, 0.3117, 0.5954], ["N", 0.2897, 0.7909, 0.5881], ["La", 0.8514, 0.4479, 0.6225], ["O", 0.3358, 0.1733, 0.9635], ["La", 0.9041, 0.1824, 0.8698], ["La", 0.514, 0.7473, 0.81], ["La", 0.9812, 0.1686, 0.6253], ["La", 0.6926, 0.0616, 0.9372], ["La", 0.2421, 0.55, 0.6178], ["La", 0.4705, 0.9187, 0.7465], ["O", 0.8535, 0.6531, 0.5949], ["O", 0.071, 0.6031, 0.8232], ["O", 0.8398, 0.6229, 0.7691], ["La", 0.5519, 0.3588, 0.934], ["O", 0.3144, 0.6665, 0.9661], ["O", 0.995, 0.0044, 0.9663], ["La", 0.9634, 0.3322, 0.6912], ["O", 0.2422, 0.0898, 0.6559], ["N", 0.6759, 0.9184, 0.7698], ["La", 0.0971, 0.0664, 0.6938], ["O", 0.3812, 0.6086, 0.8521], ["La", 0.1319, 0.898, 0.6202], ["N", 0.9506, 0.2397, 0.7872], ["O", 0.335, 0.4776, 0.7954], ["O", 0.2713, 0.1493, 0.8053]]}, "definitions": "The barrier for holes is the channel's valence edge less the insulator's, and that for electrons is the insulator's conduction edge less the channel's. By our own rule, the glass's valence edge passes over one filled level for every 20 anions, which in oxides usually puts it 0.2 to 0.7 eV under the highest, and with nitrogen can put it further. Its conduction edge passes over up to as many empty levels that are spread over fewer than ten atoms.", "run_times": ["r²SCAN and HSE06 on the channel's crystal (8 atoms): 8 s on 16 vCPUs (Intel Xeon).", "melt, quench and vibrations of the glass with PET-MAD, 6 runs (92 atoms): 809 to 1,671 s each on 4 vCPUs (AMD EPYC, Intel Xeon).", "r²SCAN relaxation of the glass in the DFT code, 6 runs (92 atoms): 412 to 1,314 s each on 16 vCPUs (AMD EPYC).", "levels of the glass in the DFT code, once with HSE06 and twice with dielectric-dependent PBE0, 6 runs (92 atoms): 327 to 481 s each on 16 vCPUs (AMD EPYC).", "melt and quench of the insulator on the channel with PET-MAD, 10 runs (266 atoms): 632 to 1,019 s each on 16 vCPUs (AMD EPYC, Intel Xeon).", "r²SCAN relaxation of the stack in the DFT code, 10 runs (362 atoms): 294 to 663 s each on 16 vCPUs (AMD EPYC, Intel Xeon)."]}